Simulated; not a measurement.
{"title": "Ligand exchange on a hydrogen-ended face, on Si(100)-(2×1), with one H on each dimer atom: TaCl₅ binds at Si–H and loses Cl as HCl", "sort": "ligand exchange on a hydrogen-ended face", "process": "Steps of this sort occur in a precursor's half-cycle of atomic layer deposition. These molecules and this surface are one of many combinations that were calculated for comparison, and need not be a working process.", "equation": "Si–H* + TaCl₅ → Si–TaCl₄* + HCl", "notation": "A star marks what is bound to the surface.", "surface": "Si(100)-(2×1), with one H on each dimer atom", "molecules": ["TaCl₅, tantalum pentachloride", "HCl, hydrogen chloride"], "series": [{"series": "on several surfaces: TaCl₅ binds at X–H and loses Cl as HCl", "what_changes": "the surface", "here": "Si(100)-(2×1), with one H on each dimer atom"}, {"series": "on Si(100)-(2×1), with one H on each dimer atom: MCl₅ binds at Si–H and loses Cl as HCl", "what_changes": "the central atom M", "here": "Ta"}, {"series": "on Si(100)-(2×1), with one H on each dimer atom: TaL₅ binds at Si–H and loses L as HL", "what_changes": "the ligand L", "here": "Cl"}], "method": {"slab": "The slab was cut from the bulk crystal, with 7 atomic layers and an H-capped back. The lowest 2 layers and their H are held. The cell has r²SCAN+rVV10's own lattice constants. This is the flat monohydride, whereas a wafer that was last cleaned in HF is rougher and richer in H. For this record DFT relaxed all but the 32 held atoms of the slab's 80 (Si₅₆H₂₄), in a periodic cell of 10.87 by 10.87 Å at 90° (1.18 nm²) that is 27.5 Å high. Any DFT that went into making the slab beforehand, as for its lattice constants, was done in our DFT code, another plane-wave PAW code.", "dft": "Plane-wave PAW DFT in VASP 6.6.1, with a cutoff of 500 eV, a 2×2 mesh of k-points shifted from Γ by 0.5 and 0.5 of a step, Gaussian smearing of 0.01 eV and a dipole correction. Each gas is one molecule in a box, at the same cutoff. The PAW datasets are VASP's Cl_h, H_GW, Si and Ta_sv_GW, whose projectors are applied in real space on slabs. Structures were converged on r²SCAN+rVV10's own forces, to 0.03 eV/Å unless a doubt says otherwise, by our optimiser, in which a learned potential only chooses the next point. Each energy is then a single point from a fresh start, with its total moment held at a whole number. Where a closed shell on a slab had orbitals that polarise easily, or a narrow gap, a start with opposed moments was tried too, and a triplet if that won, if the gap was narrow or, in r²SCAN+rVV10, if one atom had filled and empty levels close together. A molecule with a small gap was tried at other total moments. Other methods began from r²SCAN+rVV10's moments, and on a slab kept an open shell's total. The lowest state is given, and that search can miss a lower one. The values in HSE06-D3(BJ), rev-vdW-DF2 and RPBE are such single points on r²SCAN+rVV10's structures, and not those methods' own minima or saddles. RPBE has no dispersion term, so can put a state that dispersion binds, as it does a large adsorbed molecule, far too high. Short launches in RPBE start each run, seed its spins, and print the charges of r²SCAN+rVV10's orbitals, which they then hold still. Their energies and forces, of which VASP can warn, aren't used.", "search": "Paths were searched with the potential PET-MAD (PET-MAD-S 1.6, learned from r²SCAN without spin), with D3(BJ) added. From 2 choices of reacting atoms it relaxed 192 poses with the bonds half made, tried to climb from 4 of them to saddles, and drove the bonds from 20 other starts, and found 24 paths, repeats included. A second learned potential made 120 further searches for saddles and relaxed 200 poses of the adsorbed gas. The path that is given began as the second potential's proposal. 4 of the lowest paths were then tried in DFT. The record gives one that runs downhill from the gas if there is one, and otherwise the lowest, preferring those without side reactions. Each saddle has a negative curvature in DFT, and was followed down on both sides. A lower path, or another reaction altogether, may exist. Any barrier between the gas and the path's start wasn't searched for in DFT.", "clusters": "A value “on a cluster” is the slab's in HSE06-D3(BJ), plus the named method's less HSE06-D3(BJ)'s on H10Cl5Si4Ta, which is cut from each structure around the reacting atoms, with H on its 8 cut bonds. A gas is its own cluster. Those runs are PySCF's, all-electron and scalar-relativistic (X2C), with density fitting and no counterpoise correction. The functionals are in x2c-TZVPPall with added diffuse functions, and the VV10 and rVV10 terms are evaluated on densities that were converged without them. Whatever the cluster leaves out, such as most of a molecule's binding by dispersion, stays the hybrid's. As a test of the cut, the change from r²SCAN+rVV10 to HSE06-D3(BJ) in the barrier differs by 0.05 eV between cluster and slab, or 4% of that value. In six other cases, ωB97M-V's values on a cluster lay a mean 0.07 eV (6%) from its values on the whole slab in our DFT code, mostly binding more, and 0.19 eV (25%) for one adsorption.", "zero_point_terms": "They are harmonic, from the vibrations of 12 atoms at and around the reacting bonds, with all the others held. Each is for r²SCAN+rVV10's own states, and needn't suit a method whose value is between others. DFT's are from central differences of 0.03 Å, which soften the turning of an X–H, so that a free H₂'s or HF's reads up to about 200i cm⁻¹. "}, "known_errors": ["This sort of step hasn't been checked against measurements. Where 17 of our saddles' energies from the gas were set against experiments, mostly for small molecules on silicon and metals, r²SCAN+rVV10 was off by 0.38 eV on average (70% of their mean size), and too low in 16. On the same structures the error was 0.30 eV (55%) in rev-vdW-DF2, 0.28 eV (51%) in RPBE. These checks, and any counts of repeated searches, are from calculations in our DFT code, another code. On our DFT code's structures for 81 cases, VASP's barriers and energies differed from that code's by a mean 0.016 eV in r²SCAN+rVV10 (1.4% of their mean size), by 0.009 eV or less in HSE06-D3(BJ) and RPBE (under 1%), and by 0.031 eV in rev-vdW-DF2 (3%). In the 38 quickest of 64 cases that were repeated whole, r²SCAN+rVV10's values differed by a median 0.013 eV (1%). But three of those searches ended with another path or site, and had values up to fourfold, or 1.5 eV, apart.", "In 97 random steps of this kind, searched with one potential, a second search with twice the tries found a path more than 0.1 eV lower, or one with no barrier, in 16, where barriers averaged 0.9 eV. Three slower ones hadn't ended, and neither search can find a mechanism that wasn't among its routes.", "In our DFT code, a finer k-mesh moved barriers and reaction energies by under 0.01 eV on average (under 1%), and by 0.17 eV at most.", "Energies are electronic ones, extrapolated to no smearing, with no zero-point, thermal or entropy terms and no spin–orbit coupling. They hold for this slab and coverage, and the slab's size wasn't varied for this case."], "reacting_bonds": {"site_and_mechanism": "at a SiH bonded to three Si, with that group's own hydrogen", "bonds_to_form": ["H79–Cl82", "Ta81–Si55"], "bonds_to_break": ["Si55–H79"], "bonds_free_to_break_or_stay": ["Ta81–Cl82"]}, "outcome": "One saddle was found on the path.", "values": [{"quantity": "barrier", "definition": "The energy of the saddle less that of the path's start.", "eV": {"r²SCAN+rVV10": 1.36, "HSE06-D3(BJ)": 1.26, "rev-vdW-DF2": 1.29, "RPBE": 1.57, "ωB97M-V on a cluster": 1.43}, "agreement": "The slab's 3 methods with dispersion span 0.10 eV, or 7% of r²SCAN+rVV10's value.", "zero_point_term_to_add_eV": {"r²SCAN+rVV10": -0.06}}, {"quantity": "saddle's energy from the gas", "definition": "The energy of the saddle less that of the reactants apart. It's negative where the saddle lies below the gas's level.", "eV": {"r²SCAN+rVV10": 0.59, "HSE06-D3(BJ)": 0.26, "rev-vdW-DF2": 0.51, "RPBE": 1.97, "ωB97M-V on a cluster": 0.49}, "agreement": "The slab's 3 methods with dispersion agree on the sign, and span 0.33 eV, or 56% of r²SCAN+rVV10's value. RPBE, without dispersion, has the same sign as r²SCAN+rVV10.", "zero_point_term_to_add_eV": {"r²SCAN+rVV10": -0.05}}, {"quantity": "reverse barrier", "definition": "The energy of the saddle less that of the path's end.", "eV": {"r²SCAN+rVV10": 0.2, "HSE06-D3(BJ)": 0.25, "rev-vdW-DF2": 0.18, "RPBE": 0.21, "ωB97M-V on a cluster": 0.36}, "agreement": "The slab's 3 methods with dispersion span 0.07 eV, or 35% of r²SCAN+rVV10's value.", "zero_point_term_to_add_eV": {"r²SCAN+rVV10": -0.06}}, {"quantity": "largest rise", "definition": "Each method's own largest rise from one state to a later one, between the reactants and the products, among the states that it calculated. In r²SCAN+rVV10 it's from the path's start to the saddle.", "eV": {"r²SCAN+rVV10": 1.36, "HSE06-D3(BJ)": 1.26, "rev-vdW-DF2": 1.29, "RPBE": 1.97, "ωB97M-V on a cluster": 1.43}, "agreement": "The slab's 3 methods with dispersion span 0.10 eV, or 7% of r²SCAN+rVV10's value.", "zero_point_term_to_add_eV": {"r²SCAN+rVV10": -0.06}}, {"quantity": "adsorption energy", "definition": "The energy of the path's start less that of the reactants apart. It's negative where the gas binds, before it reacts. Only places near the reacting sites were searched.", "eV": {"r²SCAN+rVV10": -0.77, "HSE06-D3(BJ)": -1.0, "rev-vdW-DF2": -0.78, "RPBE": 0.4, "ωB97M-V on a cluster": -0.94}, "agreement": "The slab's 3 methods with dispersion agree on the sign, and span 0.23 eV, or 30% of r²SCAN+rVV10's value. RPBE, without dispersion, has the opposite sign to r²SCAN+rVV10.", "zero_point_term_to_add_eV": {"r²SCAN+rVV10": 0.01}}, {"quantity": "reaction energy", "definition": "The energy of the products apart less that of the reactants apart. It's negative where the step releases energy. The surface after was relaxed from this path's end, and may not be in its lowest form.", "eV": {"r²SCAN+rVV10": 0.57, "HSE06-D3(BJ)": 0.16, "rev-vdW-DF2": 0.48, "RPBE": 1.36, "ωB97M-V on a cluster": 0.26}, "agreement": "The slab's 3 methods with dispersion agree on the sign, and span 0.41 eV, or 72% of r²SCAN+rVV10's value. RPBE, without dispersion, has the same sign as r²SCAN+rVV10.", "zero_point_term_to_add_eV": {"r²SCAN+rVV10": -0.04}}, {"quantity": "reaction energy before anything leaves", "definition": "The energy of the path's end less that of the reactants apart.", "eV": {"r²SCAN+rVV10": 0.39, "HSE06-D3(BJ)": 0.01, "rev-vdW-DF2": 0.33, "RPBE": 1.76, "ωB97M-V on a cluster": 0.13}, "agreement": "The slab's 3 methods with dispersion agree on the sign, and span 0.38 eV, or 97% of r²SCAN+rVV10's value. RPBE, without dispersion, has the same sign as r²SCAN+rVV10.", "zero_point_term_to_add_eV": {"r²SCAN+rVV10": 0.01}}, {"quantity": "desorption energy of what leaves", "definition": "The energy of the products apart less that of the path's end. It includes the surface's relaxation afterwards, and no barrier to it was searched for.", "eV": {"r²SCAN+rVV10": 0.18, "HSE06-D3(BJ)": 0.15, "rev-vdW-DF2": 0.15, "RPBE": -0.4, "ωB97M-V on a cluster": 0.12}, "agreement": "The slab's 3 methods with dispersion agree on the sign, and span 0.03 eV, or 17% of r²SCAN+rVV10's value. RPBE, without dispersion, has the opposite sign to r²SCAN+rVV10.", "zero_point_term_to_add_eV": {"r²SCAN+rVV10": -0.05}}], "rate_constants": {"about": "log₁₀ of rates in s⁻¹ over one saddle at one site, by harmonic transition-state theory. Each takes its method's energies, and r²SCAN+rVV10's quantum vibrations of the atoms that the zero-point terms cover, with those under 50 cm⁻¹ raised to that. The spread is that of the methods with dispersion. It isn't the whole error, since tunnelling, other paths, anharmonic motion and the other atoms' entropy are left out. None is given where a barrier is too low for the theory, or from a molecule that the method binds by under 3kT. They haven't been checked against measurements, and aren't rates of growth or etching.", "tables": [{"of": "From the gas over the saddle. It's for a free site and an ideal gas at 1 Torr, and holds while adsorbed molecules mostly desorb again. None is given where they would mostly fill the site.", "rates": [{"celsius": 100, "log10_per_second": {"r²SCAN+rVV10": -7.3, "HSE06-D3(BJ)": null, "rev-vdW-DF2": -6.3, "RPBE": -26.1, "ωB97M-V on a cluster": -6.0}}, {"celsius": 200, "log10_per_second": {"r²SCAN+rVV10": -5.6, "HSE06-D3(BJ)": -2.1, "rev-vdW-DF2": -4.8, "RPBE": -20.3, "ωB97M-V on a cluster": -4.5}, "spread_in_decades": 3.5}, {"celsius": 300, "log10_per_second": {"r²SCAN+rVV10": -4.4, "HSE06-D3(BJ)": -1.6, "rev-vdW-DF2": -3.7, "RPBE": -16.6, "ωB97M-V on a cluster": -3.5}, "spread_in_decades": 2.8}, {"celsius": 400, "log10_per_second": {"r²SCAN+rVV10": -3.5, "HSE06-D3(BJ)": -1.1, "rev-vdW-DF2": -3.0, "RPBE": -13.9, "ωB97M-V on a cluster": -2.8}, "spread_in_decades": 2.4}]}, {"of": "From the path's start over the saddle. The molecule can desorb instead, so this doesn't rank gases by how readily they react.", "rates": [{"celsius": 100, "log10_per_second": {"r²SCAN+rVV10": -4.8, "HSE06-D3(BJ)": -3.5, "rev-vdW-DF2": -3.8, "RPBE": null, "ωB97M-V on a cluster": -5.7}, "spread_in_decades": 2.2}, {"celsius": 200, "log10_per_second": {"r²SCAN+rVV10": -1.0, "HSE06-D3(BJ)": 0.0, "rev-vdW-DF2": -0.3, "RPBE": null, "ωB97M-V on a cluster": -1.8}, "spread_in_decades": 1.8}, {"celsius": 300, "log10_per_second": {"r²SCAN+rVV10": 1.4, "HSE06-D3(BJ)": 2.3, "rev-vdW-DF2": 2.0, "RPBE": null, "ωB97M-V on a cluster": 0.8}, "spread_in_decades": 1.5}, {"celsius": 400, "log10_per_second": {"r²SCAN+rVV10": 3.2, "HSE06-D3(BJ)": 3.9, "rev-vdW-DF2": 3.7, "RPBE": null, "ωB97M-V on a cluster": 2.6}, "spread_in_decades": 1.3}]}, {"of": "Backwards from the path's end over the saddle. The molecule can desorb instead, so this doesn't rank gases by how readily they react.", "rates": [{"celsius": 100, "log10_per_second": {"r²SCAN+rVV10": 10.7, "HSE06-D3(BJ)": 10.0, "rev-vdW-DF2": 10.9, "RPBE": null, "ωB97M-V on a cluster": null}}, {"celsius": 200, "log10_per_second": {"r²SCAN+rVV10": 11.2, "HSE06-D3(BJ)": null, "rev-vdW-DF2": null, "RPBE": null, "ωB97M-V on a cluster": null}}]}]}, "notes": ["A separate search over sites and conformers found no product of this equation alone that lies more than 0.05 eV below this path's.", "HSE06-D3(BJ)'s exact exchange is on VASP's coarser grid (PRECFOCK = Fast). "], "states": {"about": "All of these are r²SCAN+rVV10's, unless a key names another method. An atom's number is its place in the cell, and a bonded neighbour is any atom within about 1.3 times the sum of the covalent radii, which at a saddle can be a mere contact. Energies count from the surface before the step, with any arriving gas far away. An imaginary wavenumber is from DFT's curvature along a direction that the optimiser's model gave, so its size is roughly a lower limit. Stiff vibrations are the harmonic ones above 1300 cm⁻¹, of the atoms around the reacting bonds alone. A slab's gap and edges are those of the whole thin slab at its k-points, surface states and underside included, so they aren't the material's own. Those points omit Γ, so they can overstate even the slab's gap, and serve only to compare states. Where a molecule has no bound empty level, its LUMO is a state of its box. The dipole is the whole cell's, and is positive where its positive end is on top. Bader's charges are left out where their basins were doubtful, and on a slab with covalent bonds between like atoms, where their signs can mislead. Hirshfeld's are on another scale, and are usually several times smaller. ", "in_order": [{"state": "the surface before the step", "is": "a minimum", "lengths_Å": {"Si55–H79": 1.49}, "stiff_vibrations_per_cm": [2153, 2159], "bonded_neighbours_Å": {"Si55": "H79 1.49, Si47 2.35, Si42 2.36, Si54 2.41", "H79": "Si55 1.49"}, "hirshfeld_charges_e": {"Si55": 0.07, "H79": -0.07}, "gap_eV": {"r²SCAN+rVV10": 1.69, "HSE06-D3(BJ)": 2.12}, "band_edges_from_the_vacuum_eV": {"r²SCAN+rVV10": {"highest_filled": -5.25, "lowest_empty": -3.56}, "HSE06-D3(BJ)": {"highest_filled": -5.5, "lowest_empty": -3.38}}, "dipole_e_Å": 0.04}, {"state": "the arriving gas", "is": "a molecule of TaCl₅", "lengths_Å": {"Ta81–Cl82": 2.27}, "bonded_neighbours_Å": {"Ta81": "Cl84 2.27, Cl83 2.27, Cl82 2.27, Cl86 2.32, Cl85 2.32", "Cl82": "Ta81 2.27"}, "hirshfeld_charges_e": {"Cl82": -0.14}, "homo_lumo_gap_eV": {"r²SCAN+rVV10": 3.79, "HSE06-D3(BJ)": 4.65}}, {"state": "the path's start", "is": "a minimum", "energy_eV": -0.77, "lengths_Å": {"H79–Cl82": 2.82, "Ta81–Si55": 3.53, "Si55–H79": 1.52, "Ta81–Cl82": 2.32}, "stiff_vibrations_per_cm": [2135, 2180], "bonded_neighbours_Å": {"Si55": "H79 1.52, Si42 2.34, Si47 2.34, Si54 2.40", "H79": "Si55 1.52, Ta81 2.02", "Ta81": "H79 2.02, Cl84 2.25, Cl82 2.32, Cl85 2.32, Cl83 2.33, Cl86 2.33", "Cl82": "Ta81 2.32"}, "hirshfeld_charges_e": {"Si55": 0.08, "H79": -0.14, "Cl82": -0.16}, "gap_eV": {"r²SCAN+rVV10": 1.44, "HSE06-D3(BJ)": 1.94}, "dipole_e_Å": -0.19, "other_bonds_since_the_reactants": "H79–Ta81 formed"}, {"state": "the saddle", "is": "a saddle", "energy_eV": 0.59, "lengths_Å": {"H79–Cl82": 1.39, "Ta81–Si55": 2.78, "Si55–H79": 2.06, "Ta81–Cl82": 2.8}, "angles_deg": {"Si55–H79–Cl82": 169, "Ta81–Cl82–H79": 58, "H79–Si55–Ta81": 56, "Cl82–Ta81–Si55": 76}, "stiff_vibrations_per_cm": [1722, 2163], "bonded_neighbours_Å": {"Si55": "Si42 2.36, Si47 2.40, Si54 2.42, Ta81 2.78", "H79": "Cl82 1.39", "Ta81": "Cl83 2.25, Cl84 2.29, Cl86 2.31, Cl85 2.31, Cl82 2.80, Si55 2.78", "Cl82": "H79 1.39, Ta81 2.80"}, "hirshfeld_charges_e": {"Si55": -0.08, "H79": 0.02, "Cl82": -0.03}, "gap_eV": {"r²SCAN+rVV10": 1.18, "HSE06-D3(BJ)": 1.68}, "dipole_e_Å": -0.08}, {"state": "the path's end", "is": "a minimum", "energy_eV": 0.39, "lengths_Å": {"H79–Cl82": 1.31, "Ta81–Si55": 2.69, "Si55–H79": 3.07, "Ta81–Cl82": 2.91}, "stiff_vibrations_per_cm": [1997, 2466], "bonded_neighbours_Å": {"Si55": "Si42 2.36, Si47 2.39, Si54 2.41, Ta81 2.69", "H79": "Cl82 1.31", "Ta81": "Cl83 2.25, Cl84 2.30, Cl86 2.31, Cl85 2.31, Cl82 2.91, Si55 2.69", "Cl82": "H79 1.31, Ta81 2.91"}, "hirshfeld_charges_e": {"Si55": -0.1, "H79": 0.08, "Cl82": 0.02}, "gap_eV": {"r²SCAN+rVV10": 1.22, "HSE06-D3(BJ)": 1.75}, "dipole_e_Å": -0.04}, {"state": "the surface after the step", "is": "a minimum", "lengths_Å": {"Ta81–Si55": 2.62}, "stiff_vibrations_per_cm": [2167], "bonded_neighbours_Å": {"Si55": "Si42 2.36, Si47 2.39, Si54 2.41, Ta81 2.62", "Ta81": "Cl84 2.27, Cl83 2.27, Cl85 2.31, Cl86 2.31, Si55 2.62"}, "hirshfeld_charges_e": {"Si55": -0.09}, "gap_eV": {"r²SCAN+rVV10": 1.2, "HSE06-D3(BJ)": 1.74}, "band_edges_from_the_vacuum_eV": {"r²SCAN+rVV10": {"highest_filled": -5.29, "lowest_empty": -4.09}, "HSE06-D3(BJ)": {"highest_filled": -5.54, "lowest_empty": -3.8}}, "dipole_e_Å": 0.02}, {"state": "the leaving gas", "is": "a molecule of HCl", "lengths_Å": {"H79–Cl82": 1.28}, "stiff_vibrations_per_cm": [2973], "bonded_neighbours_Å": {"H79": "Cl82 1.28", "Cl82": "H79 1.28"}, "hirshfeld_charges_e": {"H79": 0.11, "Cl82": -0.11}, "homo_lumo_gap_eV": {"r²SCAN+rVV10": 7.8, "HSE06-D3(BJ)": 8.31}}]}, "structures": {"about": "Positions in Å of the reacting groups and the atoms that hold them, with the vacuum along +z. The slab is periodic in its plane, so two bonded atoms may be printed a cell apart. The minima and saddles are r²SCAN+rVV10's.", "the path's start": "Si42 6.84 9.42 13.71; Si47 9.61 12.19 13.71; Si54 10.39 8.63 14.93; Si55 8.70 10.32 14.80; H79 8.29 10.74 16.20; Ta81 7.91 11.08 18.15; Cl82 7.95 8.76 18.17; Cl83 8.04 13.25 17.32; Cl84 7.44 11.51 20.31; Cl85 10.23 11.05 18.21; Cl86 5.75 10.96 17.29", "the saddle": "Si42 6.88 9.43 13.73; Si47 9.60 12.15 13.77; Si54 10.40 8.63 14.91; Si55 8.66 10.31 15.00; H79 8.38 9.18 16.69; Ta81 8.09 11.38 17.50; Cl82 8.05 8.61 17.92; Cl83 8.15 13.59 17.06; Cl84 7.59 11.26 19.73; Cl85 10.37 11.12 17.72; Cl86 5.92 11.07 16.75", "the path's end": "Si42 6.88 9.44 13.74; Si47 9.59 12.14 13.76; Si54 10.36 8.66 14.88; Si55 8.64 10.35 15.03; H79 9.35 8.25 17.16; Ta81 8.12 11.31 17.48; Cl82 8.25 8.43 17.84; Cl83 8.14 13.54 17.14; Cl84 7.64 10.96 19.71; Cl85 10.41 11.07 17.73; Cl86 5.94 10.97 16.82"}, "run_times": ["search for the step's paths with the learned potential PET-MAD and D3(BJ) (86 atoms): 929 s on 16 vCPUs (AMD EPYC).", "first guesses at the step's saddles with the learned potential PET-MAD and D3(BJ) (86 atoms): 130 s on 16 vCPUs (Intel Xeon).", "searches for saddles and their ends with a learned potential, and not DFT, 3 runs (86 atoms): 4 to 52 s each on one shared H100.", "relaxations with a learned potential, and not DFT, 2 runs (84 to 86 atoms): 10 to 17 s each on one shared H100.", "checks of the proposed structures with the learned potential PET-MAD and D3(BJ), 2 runs (86 atoms): 23 to 61 s each on 8 vCPUs (AMD EPYC, Intel Xeon).", "search for the lowest product with the learned potential PET-MAD and D3(BJ) (86 atoms): 152 s on 16 vCPUs (AMD EPYC).", "single points of a molecule or a capped cluster in HSE06-D3(BJ), ωB97M-V, r²SCAN+rVV10, in a triple-zeta basis, in PySCF, 3 runs (2 to 14 atoms): 9 to 85 s each on 8 vCPUs (AMD EPYC).", "single points of a molecule or a capped cluster in HSE06-D3(BJ), ωB97M-V, r²SCAN+rVV10, in a triple-zeta basis, in PySCF, 4 runs (18 to 20 atoms): 198 to 330 s each on 16 vCPUs (AMD EPYC)."]}